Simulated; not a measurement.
{"step": "CH3CHCH2* → CH2CHCH2* + H*", "covered_by": "Si*, 18 in the cell, or 15.4 a nm²", "face": "CoSi(100)", "about": "Part of a network of reactions for the thermal atomic layer deposition of CoSi on itself. The slab was cut from the crystal at rev-vdW-DF2's lattice (a = 4.419 Å), and is 7.5 Å thick, with its lowest 50% of atoms held and Co and Si outermost. In rev-vdW-DF2 it had the lowest surface energy, by only 1 to 3%, of 29 endings of 6 low-index faces that aren't polar, each in its smallest cell, at chemical potentials midway between those of the film's equilibria with its two neighbouring solids. In rev-vdW-DF2's tests of this slab with Cl, CO and an adatom, a finer k-mesh than the energies' moved an energy of adsorption by up to 0.008 eV (0.5%), a wider cell (where the site was the same) by 0.005 eV (0.3%), and more held layers by 0.01 eV (0.7%), where the percentages are of those energies' mean size. The clean slab has no moment in rev-vdW-DF2, but r²SCAN+rVV10 has a magnetic state that is 20 meV an atom lower, which isn't used.", "method": "Plane-wave PAW DFT in our DFT code. rev-vdW-DF2 made the structures and vibrations, from starts that learned potentials proposed, and r²SCAN+rVV10, optB88-vdW and RPBE are single points on those structures. optB88-vdW is close kin to rev-vdW-DF2, so their agreement shows little. RPBE has no dispersion, so it binds large fragments too weakly, to the slab and to each other. A star marks what is adsorbed. Energies are electronic, with no zero-point energy unless they say so. PET-MAD ran with D3 dispersion. The slab is Co48Si48, with its lowest 48 atoms held, in a cell of 1.17 nm² by 27.5 Å, with a dipole correction. Its k-mesh is 2×2 shifted for structures and 3×3 for energies, which are extrapolated from a Gaussian smearing of 0.2 eV. Each energy had a search for lower electronic states. rev-vdW-DF2's also tested for a magnet, and the other methods have spin only where it found one. In a bond or a structure the slab's atoms are marked (s) and the layer's (l), and z is from the slab's highest atom under the layer alone. Atoms count as bonded within 1.22 times the sum of their covalent radii plus 0.1 Å, and hollows of different stacking aren't told apart. Wavenumbers are with the slab held still, so by the reduced mass the stretch of a bond to one of its atoms is too low, by up to about half where that atom is much the lighter. The layer is held still too, so the stretch of a heavy atom's bond to one of its light atoms can be several times too low. The layer serves as the surface. Its atoms stay near their places in the lowest arrangement found in which all touch the slab, and none of the slab's moves by over about 1.8 Å. Each energy is taken against that layer alone. Whatever the equation names is added to the whole layer. Whether such a layer would form, or last at a process's temperature, isn't tested here. Each reactant and product is at its lowest found, in a cell of its own with the whole layer.", "the_layer_alone_in_rev-vdW-DF2": {"copies_by_their_bonds": {"Si to 1 Co and 1 Si": 10, "Si to 1 Co and 2 Si": 2, "Si to 2 Co and 2 Si": 2, "Si to 2 Co and 3 Si": 2, "Si to 2 Co and 1 Si": 1, "Si to 1 Co": 1}, "contacts_of_bonding_length_between_copies": {"Si–Si": 27}}, "search": "The learned potential PET-MAD began 18 scans and 40 guesses with the bonds half made, and refined the lowest. DFT tried 3 of its lowest paths, and a lower one may exist. Moves between sites are taken to be faster than the step.", "known_errors": ["Against 15 barriers of small molecules on Ru, Rh, Ir and NiAl, derived from measurements (three are those of functionals that match molecular beams, one of them RPBE), the mean absolute error was 0.41 eV (46% of the mean size) in rev-vdW-DF2, 0.50 (55%) in r²SCAN+rVV10, 0.35 (39%) in optB88-vdW and 0.16 (18%) in RPBE. On average rev-vdW-DF2 put the 7 from the gas 0.56 eV (77%) too low, the 5 splittings on the surface 0.29 eV (31%) too low and the 3 recombinations 0.28 eV (22%) too high. In rev-vdW-DF2, 29 differences between them of over 0.2 eV (0.87 on average) were 58% off, and 86% had the right sign. So rev-vdW-DF2 missed our pass mark (0.2 eV and 25%, with differences under 50% off and 85% right in sign). RPBE met it. Trends between faces are barely tested. No measured case had a halogen, a precursor or a large ligand, or was on Mo or a silicide.", "That check is of clean faces. Among spectators only two values were checked, water's binding among O on Ru and CO's barrier to burning among O on Rh (with 0.44 of a layer, against the measured 0.5), and the mean absolute error was 0.18 eV (20% of the mean size) in rev-vdW-DF2, 0.33 (37%) in r²SCAN+rVV10, 0.18 (21%) in optB88-vdW and 0.27 (30%) in RPBE. These are too few for a pass.", "A lower arrangement may exist. A fragment that is no step's reactant has seldom had such a start.", "Of 161 random states and tops on covered faces, a search twice as long from another seed found one lower by over 0.1 eV for 29 (18%), by 1.12 eV at most, and only a higher one for 25. It found one for 1 of the 2 that had none.", "In 14 random cases with no spin in the narrower cells, VASP's r²SCAN+rVV10 gave the saddles' heights over their two ends within 0.008 eV of this program's on average (1.0% of their mean size), and 0.04 eV at worst."], "outcome": "The top is a saddle that was converged on DFT's forces, with a negative curvature along its mode. DFT relaxations from its two sides gave the structures before and after it. Those could stop at 0.05 eV/Å, so either may be a shelf and no true minimum.", "top_above_the_reactants_eV": {"covered": {"rev-vdW-DF2": 1.78, "r²SCAN+rVV10": 1.84, "optB88-vdW": 1.75, "RPBE": 1.57, "range": "0.27 eV, 16% of their mean size (0.09 eV without RPBE)"}, "clean": {"rev-vdW-DF2": 0.61, "r²SCAN+rVV10": 0.54, "optB88-vdW": 0.7, "RPBE": 0.76}}, "top_above_the_free_molecule_eV": {"covered": {"rev-vdW-DF2": 0.04, "r²SCAN+rVV10": -0.05, "optB88-vdW": 0.01, "RPBE": 0.62, "range": "0.67 eV, 372% of their mean size (0.09 eV without RPBE)", "signs": "differ"}, "clean": {"rev-vdW-DF2": -0.71, "r²SCAN+rVV10": -0.93, "optB88-vdW": -0.59, "RPBE": 0.27}}, "top_above_the_products_eV": {"covered": {"rev-vdW-DF2": 1.82, "r²SCAN+rVV10": 1.99, "optB88-vdW": 1.9, "RPBE": 1.38, "range": "0.61 eV, 34% of their mean size (0.17 eV without RPBE)"}, "clean": {"rev-vdW-DF2": 0.51, "r²SCAN+rVV10": 0.5, "optB88-vdW": 0.58, "RPBE": 0.52}}, "reaction_energy_eV": {"covered": {"rev-vdW-DF2": -0.04, "r²SCAN+rVV10": -0.15, "optB88-vdW": -0.15, "RPBE": 0.19, "range": "0.34 eV, 257% of their mean size (0.11 eV without RPBE)", "signs": "differ, but only by RPBE's"}, "clean": {"rev-vdW-DF2": 0.11, "r²SCAN+rVV10": 0.04, "optB88-vdW": 0.12, "RPBE": 0.23}}, "rise_of_the_top_from_the_clean_face_eV": {"rev-vdW-DF2": 0.75, "r²SCAN+rVV10": 0.88, "optB88-vdW": 0.6, "RPBE": 0.35, "range": "0.53 eV, 82% of their mean size (0.28 eV without RPBE)", "signs": "agree"}, "rates": {"about": "By transition-state theory, at kT/h over the highest in free energy of the top and the two sides, with no tunnelling, diffusion or count of equivalent paths. Where two fragments meet, a constant is per site, and is to be multiplied by both coverages. The adsorbate's atoms vibrate harmonically on a rigid slab, with imaginary modes and those under 50 cm⁻¹ raised to that, which understates the entropy of what is loosely bound. They leave out the layer's own vibrations and the entropy of its arrangements.", "°C": [200, 300, 400], "forward": {"rev-vdW-DF2_zero_point_change_to_the_top_eV": -0.18, "rev-vdW-DF2_prefactor_over_the_top_at_300_°C_per_s": "2.6e+13", "log10_rate_constant_per_s": {"rev-vdW-DF2": [-3.7, -0.6, 1.6], "r²SCAN+rVV10": [-4.3, -1.1, 1.1], "optB88-vdW": [-3.4, -0.4, 1.8], "RPBE": [-1.4, 1.2, 3.1], "range": [2.9, 2.3, 2.0], "range_without_RPBE": [0.9, 0.7, 0.7]}}, "backward": {"rev-vdW-DF2_zero_point_change_to_the_top_eV": -0.09, "rev-vdW-DF2_prefactor_over_the_top_at_300_°C_per_s": "1.8e+14", "log10_rate_constant_per_s": {"rev-vdW-DF2": [-4.3, -1.0, 1.4], "r²SCAN+rVV10": [-6.1, -2.5, 0.1], "optB88-vdW": [-5.2, -1.7, 0.7], "RPBE": [0.3, 2.9, 4.6], "range": [6.4, 5.4, 4.5], "range_without_RPBE": [1.8, 1.5, 1.3]}}, "from_the_gas": {"about": "Of an ideal gas that is trapped at every collision, and then either leaves or takes this step, on 15 sites a nm².", "collisions_per_site_and_s_at_10_Pa": [12000.0, 11000.0, 10000.0], "log10_chance_per_collision": {"rev-vdW-DF2": [-4.0, -4.0, -4.0], "r²SCAN+rVV10": [-3.0, -3.2, -3.3], "optB88-vdW": [-3.6, -3.7, -3.7], "RPBE": [-10.1, -9.1, -8.3], "range": [7.1, 5.9, 5.0], "range_without_RPBE": [1.0, 0.8, 0.7]}}}, "in_rev-vdW-DF2": {"apart": {"CH3CHCH2*": "C to 1 Si (×2)", "CH2CHCH2*": "C to 1 Si (×3)", "H*": "H to 1 Si"}, "along_the_path": {"before": {"eV_against_the_top_on_the_structures_mesh": -0.39, "parting_C6–H8_Å": 1.1, "bonded": "no bond to the slab"}, "top": {"eV_against_the_top_on_the_structures_mesh": 0.0, "parting_C6–H8_Å": 1.37, "bonded": "C to 1 Si; H to 1 Si"}, "after": {"eV_against_the_top_on_the_structures_mesh": -0.51, "parting_C6–H8_Å": 3.15, "bonded": "C to 1 Si; H to 1 Si"}}, "at_the_top": {"bonds_to_the_slab_Å": {"C1–Si(l)": [1.96], "H8–Si(l)": [1.8]}, "own_bonds_Å": {"C1–H2": 1.1, "C1–H3": 1.1, "C1–C4": 1.46, "C4–H5": 1.1, "C4–C6": 1.4, "C6–H7": 1.1, "C6–H8": 1.37, "C6–H9": 1.09}, "bader_charge_e": -0.56, "bader_charges_e": {"C1": -0.56, "H2": 0.03, "H3": 0.04, "C4": -0.03, "H5": 0.03, "C6": -0.07, "H7": 0.03, "H8": -0.07, "H9": 0.04}, "work_function_eV": {"the_layer_alone": 4.58, "with_it": 3.98}, "wavenumbers_cm-1": "816i 49 118 140 219 304 403 457 563 728 793 892 936 983 1015 1147 1191 1211 1283 1376 1414 1508 2959 2994 3021 3044 3080", "structure_Å": "C1 0.00 0.00 4.82; H2 1.00 -0.32 5.14; H3 -0.18 1.06 5.06; C4 -1.08 -0.89 5.25; H5 -2.09 -0.47 5.25; C6 -0.94 -2.27 5.39; H7 0.06 -2.67 5.61; H8 -1.10 -2.87 4.18; H9 -1.75 -2.81 5.90; Si(l) -0.05 -0.15 2.86; Si(l) -1.32 -3.67 2.58"}}, "doubts": ["Some of these results are doubtful; see the notes after them."], "notes_on_the_results": {"doubts": ["CH3CHCH2* moves an atom of the slab or the layer by 0.87 Å, so it doesn't simply lie on the face as that was cut.", "CH2CHCH2* moves distant atoms of the slab or the layer by up to 1.03 Å, so its energy may include a change of the face itself.", "H* moves an atom of the slab or the layer by 1.09 Å, so it doesn't simply lie on the face as that was cut.", "The top moves an atom of the slab or the layer by 1.0 Å, so it doesn't simply lie on the face as that was cut."]}, "run_times": ["a search for a fragment's layers with the learned potential PET-MAD (120 atoms): 4,148 s on 16 vCPUs (AMD EPYC).", "anneals by molecular dynamics, and relaxations with a learned potential, and not DFT (114 atoms): 152 s on one shared H100.", "relaxations with a learned potential, and not DFT (114 atoms): 2 s on one shared H100.", "rev-vdW-DF2 relaxation of a slab in our DFT code, 5 runs (114 atoms): 94 to 194 s each on 16 vCPUs (AMD EPYC).", "rev-vdW-DF2 single point on a slab in our DFT code, with a search for lower electronic states, 4 runs (114 to 123 atoms): 37 to 1,071 s each on 16 vCPUs (AMD EPYC, Intel Xeon).", "a search for a fragment's poses with the learned potential PET-MAD (123 atoms): 986 s on 16 vCPUs (AMD EPYC).", "a search for a step's saddles with the learned potential PET-MAD, 2 runs (123 atoms): 1,033 to 1,220 s each on 16 vCPUs (AMD EPYC, Intel Xeon).", "rev-vdW-DF2 search for a saddle and its ends in our DFT code, with the learned potential PET-MAD choosing the steps (123 atoms): 1,490 s on 16 vCPUs (AMD EPYC).", "r²SCAN+rVV10 single point on a slab in our DFT code, with a search for lower electronic states, 2 runs (114 to 123 atoms): 432 to 663 s each on 16 vCPUs (Intel Xeon).", "optB88-vdW single point on a slab in our DFT code, with a search for lower electronic states, 2 runs (114 to 123 atoms): 61 to 168 s each on 16 vCPUs (AMD EPYC, Intel Xeon).", "RPBE single point on a slab in our DFT code, with a search for lower electronic states, 2 runs (114 to 123 atoms): 49 to 70 s each on 16 vCPUs (AMD EPYC).", "rev-vdW-DF2 force constants of an adsorbate by finite differences in our DFT code, 2 runs (123 atoms): 494 to 2,978 s each on 16 vCPUs (AMD EPYC, Intel Xeon)."]}